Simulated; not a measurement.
{"material": "amorphous SiO₂/largely crystalline HfO₂ with an oxide layer of 75% Sc and 25% In", "family": "dipole layers between amorphous silica and largely crystalline hafnia", "design": {"dopant": "Sc", "codopant": "In", "share": 25}, "added_cations_1e14_per_cm2": {"In": 1.81, "Sc": 5.44}, "method": "Learned potentials made this structure. NEP89 quenched the two films, and PET-MAD relaxed them, and then, with every mass set to 25 u, melted the middle of the stack at 5000 K, held it at 3200 K for 4.5 ps, cooled it to 1400 K in 9 ps and then to 100 K, and relaxed it. r²SCAN at 500 eV (PAW, Γ point, dipole correction) then relaxed it for up to 12 steps, towards 0.12 eV/Å. Atoms tagged 0 stayed where the potentials put them, and those tagged 2 moved as one body. The undoped stacks' and crystalline oxides' values were calculated beforehand in the DFT code, with the same PAW files. A threshold shift is the vacuum step of a blank, which is the same stack with a layer of HfO₂, less this stack's.", "check_against_measurements": "This method missed its check: for six elements, differences between mean shifts were 0.32 V off, where 0.25 was allowed and predicting no change gives 0.44. That supports a large change's direction, and not its size. The other quantities are unchecked. No measured shift was compared for In. Measured with Sc alone, in other stacks: −0.05 V for a whole film of its oxide, with fixed charge taken out (Adachi et al., ECS Transactions 11(4), 157, 2007).", "limits": "There is no silicon channel, gate metal or fixed charge, and the layer was put at the interface by hand. The potentials have no explicit long-range electrostatics. PET-MAD's energies favour large dipoles more than r²SCAN's do, so it probably exaggerates differences between layers. The slab's free faces can set its gap. The melt's height is fixed by an assumed volume for each oxide, which the added thickness mostly repeats.", "note": "This is one small glass. Its step scatters from glass to glass by 0.6 to 1.2 V, depending on the layer, so only the mean of many is a prediction. A state's shares are as the DFT code divides it among the atoms, and another division would give other shares.", "zero_of_the_shifts": "The blank only adds HfO₂ to HfO₂, which should shift nothing, yet its vacuum step lies 0.26 ± 0.05 V from that of the stack with no layer, for an unknown cause. So the zero of these shifts is unsure by about that much, and those from the blank were mostly more negative than the measured ones. This layer's mean shift is negative from the blank and positive from the stack with no layer, so the calculation doesn't show which way it moves a threshold.", "threshold_shift_of_all_cells_V": {"mean": -0.006, "standard_error": 0.071, "cells": 124, "mean_from_the_stack_with_no_layer": 0.261}, "r2SCAN": {"vacuum_step_hafnia_less_silica_eV": -1.41, "slab_gap_eV": 3.519, "highest_filled_state_shares": {"O": 0.94, "Si": 0.0, "Hf": 0.02, "Sc": 0.03, "In": 0.0}, "lowest_empty_state_shares": {"O": 0.53, "Si": 0.02, "Hf": 0.14, "Sc": 0.01, "In": 0.3}, "threshold_shift_V": -0.976, "largest_force_left_eV_per_angstrom": 0.081, "dopants": {"In": {"effective_coordination_number": 5.03, "oxygen_bond_angstrom": 2.162, "share_of_its_oxygens_on_Si": 0.33, "share_of_its_oxygens_on_Hf": 0.89}, "Sc": {"effective_coordination_number": 4.36, "oxygen_bond_angstrom": 2.058, "share_of_its_oxygens_on_Si": 0.43, "share_of_its_oxygens_on_Hf": 0.74}}, "Si_O_Si_bridges": 41, "oxygens_on_one_Si": 14, "O_O_bonds": 0}, "structure_from_the_learned_potentials": {"cell_angstrom": [10.5, 10.5, 29.0], "elements": "O Si Si Si O O O Si O O O Si Si O Si O Si Si Si O Si O O Si O O O Si Si O O O O O Si O O Si O O Si O O O O Si O O Si O O O O Si O Si O O O Si Si O O Si O O O O O O O O Hf O O Hf O O O O Hf O O Hf Hf O Hf O O O Hf O Hf O O O O O Hf O Hf O O O Hf O O Hf O O Hf Hf O O Hf O O O O Hf Hf O O O O Hf O Hf O O Hf O O O Hf O O O Hf O Hf O O Hf O O Sc Sc O Sc O O O In O Sc O O O Sc In Sc O O", "tags": "11100011111001000110111001011001110001011000001100101011000001110010000121212211121221122211111221212111221211112122221122111122221211222222112111111111111111111111", "positions_angstrom": [[1.889, 4.503, 11.438], [3.237, 3.65, 11.422], [6.382, 7.371, 9.385], [1.159, 3.825, 6.146], [6.919, 7.622, 6.162], [6.469, 1.469, 6.383], [10.061, 4.013, 10.027], [7.332, 6.185, 12.116], [10.288, 9.068, 13.284], [7.808, 2.433, 10.724], [5.449, 8.495, 10.11], [8.874, 3.632, 6.471], [10.361, 4.846, 8.647], [2.289, 7.729, 14.848], [3.841, 4.795, 5.95], [1.033, 4.197, 7.733], [7.846, 0.888, 7.06], [7.308, 0.87, 10.212], [4.673, 9.919, 10.087], [4.77, 3.497, 5.551], [7.313, 7.032, 16.022], [9.865, 1.313, 9.805], [2.07, 8.366, 12.248], [8.081, 8.376, 7.045], [1.217, 0.791, 8.383], [8.461, 5.01, 12.346], [1.856, 8.238, 7.563], [2.273, 7.176, 13.292], [0.344, 0.06, 9.507], [8.982, 2.022, 6.765], [10.392, 9.069, 9.015], [2.952, 2.055, 11.528], [7.765, 7.645, 12.565], [5.816, 7.6, 15.74], [2.26, 1.358, 7.28], [3.602, 4.779, 7.549], [3.718, 9.927, 8.773], [9.465, 2.613, 10.629], [2.317, 4.683, 5.357], [6.115, 5.646, 13.115], [3.344, 0.781, 12.426], [7.567, 8.204, 8.605], [1.594, 2.268, 6.131], [10.159, 4.002, 5.52], [4.715, 6.122, 5.628], [6.066, 3.047, 6.434], [4.261, 3.946, 12.664], [5.689, 0.697, 10.111], [0.318, 7.854, 8.039], [0.245, 6.421, 8.813], [0.883, 10.243, 10.98], [8.157, 9.908, 6.504], [1.853, 0.363, 13.2], [4.162, 3.597, 8.491], [9.962, 2.578, 12.187], [4.582, 5.307, 13.469], [7.372, 3.883, 5.91], [3.384, 2.216, 8.092], [7.768, 0.681, 8.646], [3.17, 9.232, 7.397], [5.41, 7.195, 6.638], [4.063, 3.927, 10.046], [6.854, 6.306, 10.522], [1.049, 9.587, 12.424], [5.585, 6.609, 8.153], [2.811, 0.039, 6.504], [3.764, 10.1, 11.409], [9.612, 7.793, 6.918], [8.996, 4.578, 7.794], [4.389, 8.449, 6.706], [5.712, 3.369, 8.006], [3.646, 6.49, 12.86], [4.292, 0.117, 23.214], [1.99, 8.81, 20.007], [5.765, 0.118, 21.829], [3.178, 0.274, 19.529], [3.0, 8.874, 23.586], [8.285, 7.116, 21.635], [10.021, 6.688, 18.832], [7.047, 8.861, 19.952], [0.426, 1.89, 14.279], [8.288, 3.617, 21.636], [9.525, 9.06, 19.444], [4.292, 3.617, 23.217], [6.876, 5.37, 22.12], [7.243, 10.285, 17.637], [0.007, 7.527, 15.078], [5.76, 7.118, 21.827], [0.193, 1.867, 23.637], [0.193, 8.868, 23.639], [0.639, 1.914, 17.939], [7.226, 5.414, 19.928], [6.327, 3.625, 19.355], [7.1, 1.808, 20.013], [1.84, 5.321, 19.894], [3.039, 0.118, 21.628], [5.44, 8.866, 23.642], [1.963, 7.101, 17.747], [9.544, 3.617, 23.217], [7.665, 5.506, 15.786], [1.626, 5.372, 22.115], [4.289, 1.996, 19.4], [4.636, 4.75, 19.373], [10.0, 3.654, 17.72], [1.63, 1.869, 22.114], [0.508, 7.12, 21.824], [2.208, 3.862, 17.652], [6.88, 1.867, 22.122], [4.818, 10.091, 16.357], [0.191, 5.899, 16.089], [8.134, 0.12, 19.418], [5.689, 8.951, 17.655], [5.764, 3.618, 21.83], [9.565, 3.445, 14.492], [1.629, 8.87, 22.112], [0.513, 0.119, 21.823], [0.191, 5.369, 23.639], [5.438, 5.369, 23.643], [7.873, 10.431, 11.393], [0.659, 5.339, 17.942], [9.542, 7.118, 23.216], [8.29, 0.111, 21.636], [4.624, 7.157, 17.998], [0.012, 8.932, 16.492], [9.541, 0.644, 14.796], [0.699, 8.725, 18.403], [3.037, 3.62, 21.632], [9.547, 0.115, 23.216], [8.251, 5.37, 23.59], [8.253, 1.87, 23.591], [5.553, 1.047, 15.167], [2.997, 5.374, 23.586], [1.62, 2.011, 19.834], [9.504, 0.847, 18.023], [6.878, 8.868, 22.12], [3.033, 7.127, 21.63], [0.512, 3.62, 21.824], [3.001, 1.87, 23.585], [4.289, 7.119, 23.215], [5.441, 1.867, 23.642], [8.217, 7.194, 19.504], [4.535, 9.486, 19.176], [8.251, 8.867, 23.593], [3.076, 3.612, 19.512], [0.834, 6.388, 13.379], [4.354, 2.372, 16.005], [8.155, 9.448, 13.114], [8.667, 10.064, 16.145], [1.707, 0.041, 18.13], [0.44, 4.514, 12.745], [7.463, 7.502, 17.617], [1.304, 1.915, 16.045], [8.484, 7.956, 15.245], [3.293, 7.023, 19.525], [7.149, 10.239, 14.688], [8.047, 3.196, 13.205], [7.014, 2.618, 14.765], [4.475, 0.957, 13.521], [1.7, 3.482, 13.948], [2.878, 3.423, 15.688], [3.752, 6.97, 16.165], [8.232, 3.713, 16.228], [4.063, 5.183, 15.035], [6.924, 3.36, 17.607]]}, "structure_after_r2SCAN": {"cell_angstrom": [10.5, 10.5, 29.0], "elements": "O Si Si Si O O O Si O O O Si Si O Si O Si Si Si O Si O O Si O O O Si Si O O O O O Si O O Si O O Si O O O O Si O O Si O O O O Si O Si O O O Si Si O O Si O O O O O O O O Hf O O Hf O O O O Hf O O Hf Hf O Hf O O O Hf O Hf O O O O O Hf O Hf O O O Hf O O Hf O O Hf Hf O O Hf O O O O Hf Hf O O O O Hf O Hf O O Hf O O O Hf O O O Hf O Hf O O Hf O O Sc Sc O Sc O O O In O Sc O O O Sc In Sc O O", "tags": "11100011111001000110111001011001110001011000001100101011000001110010000121212211121221122211111221212111221211112122221122111122221211222222112111111111111111111111", "positions_angstrom": [[1.898, 4.567, 11.247], [3.224, 3.687, 11.373], [6.384, 7.376, 9.371], [1.159, 3.825, 6.146], [6.919, 7.622, 6.162], [6.469, 1.469, 6.383], [10.045, 4.053, 10.034], [7.399, 6.234, 12.052], [10.371, 9.041, 13.106], [7.782, 2.477, 10.683], [5.461, 8.503, 10.101], [8.874, 3.632, 6.471], [10.361, 4.846, 8.647], [2.363, 7.935, 14.523], [3.841, 4.795, 5.95], [1.033, 4.197, 7.733], [7.846, 0.888, 7.06], [7.288, 0.904, 10.187], [4.688, 9.924, 10.07], [4.77, 3.497, 5.551], [7.394, 7.301, 15.763], [9.821, 1.37, 9.688], [2.062, 8.376, 11.911], [8.081, 8.376, 7.045], [1.217, 0.791, 8.383], [8.544, 5.067, 12.266], [1.856, 8.238, 7.563], [2.33, 7.246, 13.015], [0.292, 0.092, 9.459], [8.982, 2.022, 6.765], [10.392, 9.069, 9.015], [2.947, 2.09, 11.485], [7.809, 7.695, 12.503], [5.9, 7.849, 15.476], [2.26, 1.358, 7.28], [3.602, 4.779, 7.549], [3.718, 9.927, 8.773], [9.436, 2.629, 10.561], [2.317, 4.683, 5.357], [6.168, 5.648, 13.002], [3.382, 0.83, 12.384], [7.567, 8.204, 8.605], [1.594, 2.268, 6.131], [10.159, 4.002, 5.52], [4.715, 6.122, 5.628], [6.066, 3.047, 6.434], [4.212, 4.011, 12.637], [5.678, 0.721, 10.079], [0.318, 7.854, 8.039], [0.245, 6.421, 8.813], [0.847, 10.416, 10.938], [8.157, 9.908, 6.504], [1.92, 0.34, 13.131], [4.162, 3.597, 8.491], [9.97, 2.592, 12.092], [4.611, 5.415, 13.32], [7.372, 3.883, 5.91], [3.384, 2.216, 8.092], [7.768, 0.681, 8.646], [3.17, 9.232, 7.397], [5.41, 7.195, 6.638], [4.122, 3.932, 10.04], [6.898, 6.311, 10.474], [1.116, 9.621, 12.278], [5.585, 6.609, 8.153], [2.811, 0.039, 6.504], [3.817, 10.125, 11.41], [9.612, 7.793, 6.918], [8.996, 4.578, 7.794], [4.389, 8.449, 6.706], [5.712, 3.369, 8.006], [3.728, 6.586, 12.612], [4.4, 0.434, 22.919], [2.003, 9.103, 19.736], [5.872, 0.435, 21.534], [3.244, 0.51, 19.231], [3.108, 9.192, 23.291], [8.392, 7.434, 21.34], [10.15, 6.997, 18.572], [7.107, 9.176, 19.631], [0.438, 1.985, 14.065], [8.396, 3.934, 21.341], [9.578, 9.378, 19.109], [4.4, 3.935, 22.922], [6.984, 5.688, 21.825], [7.246, 10.6, 17.371], [0.103, 7.732, 14.841], [5.867, 7.436, 21.532], [0.301, 2.184, 23.342], [0.301, 9.186, 23.344], [0.71, 2.207, 17.718], [7.371, 5.759, 19.643], [6.522, 3.981, 19.104], [7.195, 2.119, 19.731], [1.992, 5.621, 19.594], [3.147, 0.436, 21.333], [5.548, 9.184, 23.347], [2.071, 7.411, 17.443], [9.652, 3.934, 22.922], [7.799, 5.788, 15.534], [1.734, 5.689, 21.82], [4.329, 2.181, 19.088], [4.787, 4.954, 19.081], [10.068, 3.955, 17.538], [1.737, 2.187, 21.818], [0.616, 7.438, 21.529], [2.249, 4.064, 17.4], [6.987, 2.185, 21.827], [4.77, 10.264, 16.305], [0.292, 6.094, 15.858], [8.197, 0.449, 19.109], [5.771, 9.145, 17.532], [5.872, 3.936, 21.535], [9.592, 3.515, 14.365], [1.736, 9.187, 21.817], [0.621, 0.437, 21.528], [0.299, 5.686, 23.344], [5.546, 5.686, 23.348], [7.894, 10.491, 11.351], [0.775, 5.604, 17.705], [9.65, 7.436, 22.921], [8.398, 0.429, 21.341], [4.753, 7.323, 17.724], [0.102, 9.191, 16.206], [9.52, 0.655, 14.328], [0.77, 8.993, 18.103], [3.145, 3.937, 21.338], [9.655, 0.433, 22.921], [8.358, 5.688, 23.295], [8.361, 2.187, 23.296], [5.572, 1.206, 15.119], [3.105, 5.691, 23.291], [1.706, 2.289, 19.591], [9.533, 1.172, 17.696], [6.986, 9.186, 21.825], [3.14, 7.445, 21.335], [0.62, 3.938, 21.529], [3.108, 2.188, 23.29], [4.397, 7.437, 22.92], [5.549, 2.185, 23.347], [8.357, 7.531, 19.226], [4.51, 9.554, 19.036], [8.358, 9.185, 23.298], [3.214, 3.856, 19.22], [0.921, 6.438, 13.194], [4.349, 2.577, 15.854], [8.205, 9.54, 13.074], [8.717, 10.317, 15.918], [1.746, 0.322, 17.869], [0.401, 4.617, 12.51], [7.566, 7.791, 17.352], [1.296, 2.1, 15.827], [8.574, 8.238, 15.021], [3.391, 7.386, 19.236], [7.122, 10.397, 14.577], [8.045, 3.22, 13.1], [7.053, 2.748, 14.676], [4.505, 1.082, 13.468], [1.689, 3.549, 13.685], [2.889, 3.616, 15.42], [3.842, 7.28, 15.888], [8.38, 4.001, 16.038], [4.059, 5.401, 14.874], [7.031, 3.646, 17.352]]}, "run_times": ["melt and quench of 2 cells with the learned potential PET-MAD, 64 runs (164 atoms): 2,433 to 5,319 s each on 4 vCPUs (AMD EPYC, Intel Xeon).", "r²SCAN relaxation, 126 runs (164 atoms): 102 to 1,076 s each on 16 vCPUs (AMD EPYC, Intel Xeon).", "HSE06 single point, 4 runs (164 atoms): 652 to 1,494 s each on 16 vCPUs (AMD EPYC, Intel Xeon)."]}